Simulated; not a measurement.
{"formula": "Fe5Co2", "space_group": "P-1", "property": "Bader charges", "method": {"name": "r²SCAN, with Bader's analysis of the density", "program": "our DFT code", "known_error": "In our tests on over 100 crystals, our DFT code's and VASP's mean charges of an element differed by 0.01 e in the median, and by about 0.3 e at most, in perchlorates, where our DFT code's match a calculation with all the electrons."}, "notes": ["A Bader charge is not an oxidation state: in a salt it's usually smaller, and in an alloy it also counts how the atoms share the space.", "Our own script averages the atoms' charges, and gives any maximum of the density on a bond between two like atoms of a non-metal or metalloid to those atoms.", "Electrons between the atoms, as in an electride, count as an atom's unless the density has a maximum there.", "The remaining notes are on the crystal's structure and ground state.", "r²SCAN puts the magnetic metals Cr, Fe and Co too low in energy beside many of their compounds, so one that has been made can seem unstable, most of all where that element is among its competing phases.", "r²SCAN can give a metal moments that are too large, or that the real one lacks, and can choose the wrong order."], "values": {"mean_charges_e": {"Fe": 0.07, "Co": -0.16}, "mean_basin_volumes_Å3": {"Fe": 11.3, "Co": 11.7}}, "structure": {"cell": {"a": 2.467, "b": 6.182, "c": 6.176, "alpha": 118.27, "beta": 97.43, "gamma": 97.76}, "sites": [["Fe", "1a", 0, 0, 0], ["Fe", "2i", 0.1543, 0.5718, 0.8584], ["Fe", "2i", 0.4293, 0.7169, 0.5708], ["Co", "2i", 0.286, 0.143, 0.7143]], "relaxed_in": "r²SCAN", "starting_structure": "a calculated one from the Alexandria database"}, "ground_state": {"method": "r²SCAN", "program": "our DFT code", "energy_above_hull_meV_per_atom": 43, "magnetic_order": "ferromagnetic"}, "repeats": [{"of": "Bader's analysis", "report": ["The program critic2 divided VASP's r²SCAN density of our DFT code's structure among the atoms by Bader's method.", "Bader charges, in e, as each element's mean: Fe +0.06 and Co −0.16."]}], "notes_on_the_results": {"notes": ["The remaining notes are on the crystal's structure and ground state.", "The crystal lies 43 meV per atom above another structure of this formula, one from Alexandria in space group R-3m."]}, "run_times": {"this_property": ["Our DFT code, r²SCAN single point with Bader charges (7 atoms, 1,232 k-points, spin-polarised): 77 s on 16 vCPUs (AMD EPYC)."]}}